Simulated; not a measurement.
{"formula": "Ca4AsNTe", "space_group": "Cmcm", "property": "vacancy", "of": {"defect": "Ca vacancy", "site": ["Ca", "4c", 0, 0.4031, 0.25], "charge": 0}, "method": {"name": "r²SCAN+rVV10 supercell, relaxed in a fixed cell", "program": "dft", "known_error": "In 25 pure metals the vacancy's energy was 0.3 eV from the measured one on average and up to 1.1 eV off, and five vacancies other than O's in compounds with a gap were 0.2 to 1.1 eV too low; no alloy or metallic compound was checked, and of magnetic compounds only two oxides, whose O vacancies were 0.3 and 0.9 eV too high."}, "notes": ["It is in a supercell of 84 atoms that repeats every 13.3 Å.", "In the compound the chemical potential of Ca is at most its element's, and wherever it is lower, the vacancy costs less by as much.", "Only the neutral defect was calculated, though in a crystal with a gap a charged one may cost less.", "An element's sites are numbered in the order in which the structure lists them.", "The values leave out spin–orbit coupling.", "The remaining notes are on the crystal's structure and ground state.", "Without spin–orbit coupling, a narrow gap in r²SCAN+rVV10 of a compound of Sb, Te, Hg or Tl can be too wide as well as too narrow."], "caution": "Some of these results are doubtful; see the notes after them.", "structure": {"cell": {"a": 6.635, "b": 15.467, "c": 6.642}, "sites": [["Ca", "4c", 0, 0.0831, 0.25], ["Ca", "4c", 0, 0.4031, 0.25], ["Ca", "8d", 0.25, 0.25, 0], ["As", "4c", 0, 0.8872, 0.25], ["N", "4c", 0, 0.2505, 0.25], ["Te", "4c", 0, 0.6042, 0.25]], "relaxed_in": "r²SCAN+rVV10", "starting_structure": "a calculated one from the Alexandria database"}, "values": {"formation_energy_with_its_atom_put_in_its_element_eV": 3.29, "the_same_with_no_atom_moved_eV": 4.47, "element_as": "fcc Ca (space group Fm-3m)", "change_of_net_moment_muB": 0.0}, "ground_state": {"method": "r²SCAN+rVV10", "program": "dft", "energy_above_hull_meV_per_atom": 8, "magnetic_order": "none"}, "notes_on_the_results": {"notes": ["Of the sites that DFT relaxed, the cheapest is Ca2.", "Relaxing moves the nearest atom, N, by 0.30 Å outwards.", "The crystal's gap in r²SCAN+rVV10 is 1.02 eV, and the vacancy leaves 2.0 holes in the valence band or near it. Electrons or holes crowd the band of so small a cell, and an estimate of that, 0.47 eV, has been taken off the energy. Even so, the vacancy's energy can lie 0.5 eV from a lone one's.", "Many real oxides, nitrides and halides trap a hole on one or two anions beside a cation's vacancy, and a functional without exact exchange tends to spread it. So such a vacancy's empty levels may lie much deeper in the gap, and nothing here shows that it is a shallow acceptor.", "A learned potential (PET-OMat) gave DFT its first guesses, and found no other low minimum by pushing the atoms around this vacancy. Four further starting structures for DFT, on one of the sites, had a new bond between two of the vacancy's anions. Those gave no clearly lower form. Also relaxed: Ca3, 0.44 eV higher (its largest move is Ca's 0.47 Å); Ca1, 0.76 eV higher (its largest move is N's 0.25 Å)."]}, "run_times": {"this_property": ["The learned potential PET-OMat, relaxations of a supercell with a vacancy (83 atoms, 3 defect positions): 30 s on 16 vCPUs (Intel Xeon).", "r²SCAN+rVV10 relaxation in a fixed cell, 9 runs (4 k-points): from 24 s (84 atoms, 5 steps) to 1.8 min (83 atoms, 9 steps) on 16 vCPUs, summing to 8.0 min.", "r²SCAN+rVV10 single point, 20 runs (83 atoms): from 19 s (4 k-points) to 2.8 min (4 k-points, spin-polarised) on 16 vCPUs, summing to 23 min.", "r²SCAN+rVV10 single point, 2 runs (14 atoms): 18 s (24 k-points) and 26 s (48 k-points) on 4 vCPUs (Intel Xeon).", "Together these used 8.3 vCPU-hours.", "Its runs, timed or not, include those on the perfect crystal, but not any shared ones behind its element's energy."]}}